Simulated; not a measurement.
{"formula": "CaZn2", "space_group": "P6_3/mmc", "property": "electron–phonon coupling and superconductivity", "method": {"name": "Harmonic phonons and their coupling to the electrons by linear response in r²SCAN, without spin–orbit coupling, and then the isotropic Eliashberg equations, with an assumed μ* of 0.13, the conventional value (arXiv:cond-mat/9604124), which we take at the phonons' root mean square energy", "program": "dft", "known_error": "In our tests on 39 superconductors it gave 0.3 to 5.5 times the measured transition temperature, and typically 1.3 times, on 20 its λ was typically 1.5 times the value inferred from experiment, and a few metals that hardly superconduct, or don't, got transitions of up to 12 K."}, "notes": ["The mesh of phonons stands for a supercell 11 Å wide. The electrons' smearing of 0.4 eV, with which the phonons were calculated, can hide a weak charge-density wave. For the sums over the Fermi surface, the phonons and their coupling were interpolated onto a much denser mesh.", "Our own script gets the gap at 0 K, which is Δ and not 2Δ, from the isotropic transition by Mitrović's fit, the coherence length from that gap, and the penetration depth from λ and the plasma energy, as means over directions for a crystal without defects.", "The remaining notes are on the crystal's structure and ground state.", "A real form can lie above another if it is made at high pressure or temperature. DFT can also misrank two forms, as r²SCAN puts rutile above anatase, and hcp Co above bcc."], "caution": "Some of these results are doubtful; see the notes after them.", "values": {"electron_phonon_coupling_lambda": 0.42, "lambda_by_the_element_that_moves": {"Ca": 0.1, "Zn": 0.32}, "three_lowest_branches_share_of_lambda_percent": 18, "most_strongly_coupled_share_of_the_zone_that_gives_half_of_lambda_percent": 44, "superconducting_temperature_K": 0.34, "superconducting_temperature_at_other_mu_star_K": {"0.10": 0.75, "0.16": 0.12}, "superconducting_temperature_anisotropic_K": 0.37, "superconducting_temperature_by_mcmillans_formula_K": 0.38, "superconducting_temperature_by_allen_and_dynes_formula_K": 0.39, "superconducting_gap_meV": 0.052, "london_penetration_depth_nm": 50, "coherence_length_nm": 1800, "sommerfeld_coefficient_with_phonon_enhancement_mJ_per_K2_per_mol_of_formula_units": 4.0, "states_of_both_spins_at_fermi_level_per_eV_per_atom": 0.4, "plasma_energy_eV": 4.7, "root_mean_square_fermi_speed_1e6_m_per_s": 0.64, "coupling_weighted_logarithmic_mean_phonon_energy_meV": 13, "coupling_weighted_root_mean_square_phonon_energy_meV": 15, "lambda_times_mean_square_phonon_energy_meV2": 93, "phonon_energy_below_which_half_of_lambda_lies_meV": 13, "highest_phonon_energy_meV": 27}, "structure": {"cell": {"a": 5.534, "c": 8.808}, "sites": [["Ca", "4f", "1/3", "2/3", 0.0577], ["Zn", "2a", 0, 0, 0], ["Zn", "6h", 0.8351, 0.6702, 0.25]], "relaxed_in": "r²SCAN", "starting_structure": "a calculated one from the Materials Project"}, "ground_state": {"method": "r²SCAN", "program": "dft", "energy_above_hull_meV_per_atom": 21, "magnetic_order": "none"}, "notes_on_the_results": {"notes": ["The density of states is averaged over much less than 0.1 eV, and a mean over that range differs from it.", "The anisotropic transition temperature is from equations that let the gap vary over the Fermi surface, and follow the density of states away from the Fermi level. At a quarter of that temperature, the middle 90% of the states at the Fermi level have gaps of 0.043 to 0.068 meV, a spread of 47% of their mean. With a transition under 1 K, that spread is unsure, and isn't among the values.", "With an eighth of the points on the mesh for the Fermi surface, λ comes out 3% lower, and the transition within 0.1 K. The full mesh's density of states is within 3% of the converged one. The phonons' own mesh wasn't refined.", "The remaining notes are on the crystal's structure and ground state.", "The crystal lies 21 meV per atom above another structure of this formula, one from the Materials Project in space group Imma."]}, "run_times": {"this_property": ["r²SCAN single point, 2 runs (12 atoms): 8 s (48 k-points) and 28 s (486 k-points) on 4 vCPUs (Intel Xeon).", "r²SCAN relaxation, 2 runs (12 atoms, 4 steps): 5 s (245 k-points) and 7 s (486 k-points) on 16 vCPUs (AMD EPYC).", "r²SCAN DFPT electron–phonon coupling with its ground state, Boltzmann resistivity and Eliashberg equations (12 atoms, 6×6×6 k-mesh, 2×2×2 q-mesh, 16×16×16 fine k- and q-mesh): 23 min on 60 vCPUs (Intel Xeon).", "Together these used 23 vCPU-hours."]}}